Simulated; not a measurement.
{"formula": "Au4GaAl", "space_group": "P2_1/c", "property": "optical response and colour of a metal", "method": {"name": "r²SCAN", "program": "dft", "known_error": "In our tests on 21 metals, its reflectance near 633 nm missed the measured one by 4 percentage points in the median, but by 19 to 28 in copper, TiN and AuAl₂, and in an earlier test by 38 in VN."}, "notes": ["The spectrum is that of independent particles, without local fields or spin–orbit coupling. The free electrons' damping isn't calculated, but taken as 0.1 eV. The transitions between bands are smeared by 0.1 eV, and their lifetimes, which would smooth peaks and dips, are left out.", "A reflectance is a flat surface's at normal incidence, and the colour is that of its mirror reflection in daylight. They and ε are means over polarisations. The film is free-standing and has that mean ε, and the sunlight is AM1.5G. The sphere is far smaller than the wavelength, and a value for a range is a mean over photon energy.", "r²SCAN puts the filled d bands of Au too high, so any transitions from them begin too low, in a true metal by some tenths of an eV.", "The lowest plasmon is taken as the first energy at which ε₁ rises through zero with an ε₂ under 2, or under 5 if that zero is sharp."], "values": {"unscreened_plasma_energy_of_free_electrons_eV": 6.71, "least_unscreened_plasma_energy_over_polarisations_eV": 6.22, "polarisation_of_plasmon_and_onset": "in the direction in which the crystal conducts best", "lowest_plasmon_eV": null, "interband_onset_eV": null, "reflectance_percent": {"450 nm": 67, "550 nm": 67, "633 nm": 68, "650 nm": 69}, "permittivity_at_633_nm": {"ε1": -12, "ε2": 20}, "interband_ε2": {"0.5 eV": 72, "0.75 eV": 39, "1 eV": 27, "1.25 eV": 31, "1.5 eV": 30, "2 eV": 19, "3 eV": 9.4, "5 eV": 4.8}, "plasmonic_quality_−ε1/ε2_at_633_nm": 0.62, "colour_CIELAB": {"L*": 85, "a*": 1, "b*": 0, "C*": 1}, "sunlight_absorbed_by_an_opaque_piece_percent": 28, "daylight_through_a_10_nm_film_percent": 21, "width_of_hyperbolic_range_eV": 0.0, "absorption_of_a_small_sphere_in_water_um2_per_um3": {"400 to 700 nm": 15, "700 to 1350 nm": 3.6}, "mean_interband_ε2_from_800_to_2500_nm": 36}, "structure": {"cell": {"a": 6.232, "b": 7.36, "c": 4.822, "beta": 107.69}, "sites": [["Au", "4e", 0.1576, 0.1539, 0.621], ["Au", "4e", 0.3523, 0.6547, 0.9105], ["Ga", "2a", 0, 0, 0], ["Al", "2b", 0.5, 0, 0]], "relaxed_in": "r²SCAN", "starting_structure": "a calculated one from the Alexandria database"}, "ground_state": {"method": "r²SCAN", "program": "dft", "energy_above_hull_meV_per_atom": 65, "magnetic_order": "none"}, "notes_on_the_results": {"notes": ["The free electrons' plasma energy is 6.71 eV (7.3 at 49° from a, 6.5 along b and 6.2 at 31° from c). The plasmon is given for light polarised in the direction in which the crystal conducts best. That polarisation's ε₁ first rises through zero at 10.48 eV, but with an ε₂ of 2.3 that is too damped to count as a plasmon. With such a loss a zero counts only if its width is under a fifth of its energy, and this one's width is 7.40 eV. That polarisation has no plasmon up to 22 eV.", "For light polarised in the direction in which the crystal conducts best, the ε₂ of the transitions between bands is already over 1 at 0.3 eV, the lowest energy that is looked at, so no onset is given.", "At 633 nm, depending on the polarisation, the reflectance runs from 64 to 73%, a contrast of 9 points.", "The absorption of a small sphere of it in water has no strong, clear peak between 0.5 and 5 eV, but rises to 98 μm² per μm³ by 5 eV. The sphere's plasmon needs ε₁ near −3.5 and a small ε₂.", "From 7.07 eV to 7.92 eV, ε₁ is negative for one polarisation and positive for another, and that is the widest of several such stretches. But to count as hyperbolic it has to be larger in size than ε₂ in both, and no such range is 0.05 eV wide. Within that stretch it comes nearest at 7.68 eV, where ε is −0.72 + 3.7i along c and 0.08 + 3.6i perpendicular to the bc plane."]}, "run_times": {"this_property": ["r²SCAN single point with independent-particle optics (12 atoms, 280 k-points, 140-point k-mesh for the optics, 157 bands, k·p interpolation between the k-points): 1.9 min on 16 vCPUs (Intel Xeon)."]}}